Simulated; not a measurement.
{"formula": "Co2Ir", "space_group": "C2/m", "property": "plasma frequency and Fermi velocity", "method": {"name": "r²SCAN", "program": "The DFT code and BoltzTraP2 26.3.1", "known_error": "In our tests on 28 metals, its plasma frequencies missed the measured ones by 13% in the median and were mostly too high, most of all in the magnets Fe and FeSn, at 1.7 and 2.6 times the measured."}, "notes": ["BoltzTraP2 interpolated the bands from 2143 irreducible k-points. The sums over the Fermi surface are at 300 K, without spin–orbit coupling. The plasma frequency is Drude's, unscreened. All electrons are taken to have one mean free path λ, which isn't calculated. Correlations that make electrons heavier are left out.", "These are the figures of the magnetic order that is given, and can change much with that order.", "The remaining notes are on the crystal's structure and ground state.", "r²SCAN puts the magnetic metals Cr, Fe and Co too low in energy beside many of their compounds, so one that has been made can seem unstable, most of all where that element is among its competing phases.", "r²SCAN can give a metal moments that are too large, or that the real one lacks, and can choose the wrong order."], "values": {"plasma_frequency_eV": 4.53, "rms_fermi_velocity_1e5_m_per_s": 3.85, "resistivity_times_mean_free_path_1e-16_ohm_m2": 10.8, "lowest_plasma_frequency_eV": 3.64, "highest_plasma_frequency_eV": 5.61, "resistivity_times_mean_free_path_along_best_axis_1e-16_ohm_m2": 6.97, "resistivity_times_mean_free_path_along_worst_axis_1e-16_ohm_m2": 15.4, "spin_polarisation_of_current_percent": 28}, "structure": {"cell": {"a": 9.321, "b": 2.661, "c": 6.126, "beta": 106.24}, "sites": [["Co", "4i", 0.0285, 0, 0.2765], ["Co", "4i", 0.3602, 0, 0.9695], ["Ir", "4i", 0.3154, 0, 0.3668]], "relaxed_in": "r²SCAN", "starting_structure": "a calculated one from the Alexandria database"}, "ground_state": {"method": "r²SCAN", "program": "dft", "energy_above_hull_meV_per_atom": 19, "magnetic_order": "ferromagnetic"}, "notes_on_the_results": {"notes": ["The plasma frequency is 5.61 eV along b, 4.10 at 17° from [101] and 3.64 at 7° from [10−1], with a root mean square of 4.53.", "The resistivity times λ is 6.97 × 10⁻¹⁶ Ω m² along b, 14.5 at 12° from a and 15.4 at 12° from the normal to the ab plane, with a harmonic mean of 10.8.", "The mean plasma frequency is 3.62 eV for the majority spin and 2.71 eV for the minority spin, which add in squares. In these sums the two spins have 0.15 and 0.49 states per eV and atom, with root-mean-square velocities of 6.33 and 2.65 × 10⁵ m/s. With one relaxation time, the current's spin polarisation is 28%, in favour of the majority spin."]}, "run_times": {"this_property": ["r²SCAN single point with band energies, 9 runs (6 atoms, 1,152 k-points, spin-polarised): from 20 s to 28 s (both of those: bands at 320 k-points) on 16 vCPUs (AMD EPYC), summing to 3.5 min.", "BoltzTraP2, band interpolation and Boltzmann transport, 3 runs (6 atoms): from 17 s (15 bands, 300 irreducible k-points) to 44 s (16 bands, 2,143 irreducible k-points) on 4 vCPUs (AMD EPYC), summing to 82 s.", "Together these used 62 vCPU-minutes."]}}